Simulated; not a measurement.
{"formula": "Rb2FeGeF6", "space_group": "Immm", "property": "effective masses", "method": {"name": "r²SCAN+U without spin–orbit coupling or phonons, as the bare bands' conductivity masses, averaged over each edge's carriers at 300 K", "program": "The DFT code and BoltzTraP2 26.3.1"}, "notes": ["A carrier's mass is the harmonic mean over directions.", "The distance to the next band is the least at one k-point, among the states within 0.1 eV of the edge.", "The masses are averaged over magnetic domains.", "The moments are held in their order, which a real crystal may have lost at 300 K. Another order, even of nearly the same energy, can halve or double a heavy mass.", "Values are capped at 50 mₑ. A heavier mass is only rough, and the interpolation's noise can make it far too light.", "These masses can depend strongly on the U, and with the same U two codes differed by a quarter in one of our tests. Real carriers in such a crystal may hop as small polarons, which are left out.", "The remaining notes are on the crystal's structure and ground state.", "In our tests on five chlorides and bromides, the gap in r²SCAN with a U was up to 1.5 eV too narrow. We have tested no fluoride, whose gap may be several eV too narrow.", "r²SCAN+U can choose the wrong magnetic order, or give one to a crystal that really has none.", "With a U, an order of the d orbitals can distort a crystal far more than it really does."], "caution": "Some of these results are doubtful; see the notes after them.", "values": {"electron_mass_mₑ": 8.0, "electron_masses_by_direction_mₑ": {"along a": 7.6, "along b": 7.8, "along c": 8.6}, "electron_density_of_states_mass_mₑ": 6.7, "effective_density_of_conduction_states_at_300_K_per_cm3": 4.3e+20, "distance_to_the_next_conduction_band_of_its_spin_eV": 0.05, "hole_mass_mₑ": "over 50", "hole_masses_by_direction_mₑ": {"along c": "over 50", "along b": "over 50", "along a": "over 50"}, "hole_density_of_states_mass_mₑ": 28, "effective_density_of_valence_states_at_300_K_per_cm3": 3.7e+21, "distance_to_the_next_valence_band_of_its_spin_eV": 0.71}, "structure": {"cell": {"a": 6.015, "b": 6.119, "c": 8.643}, "sites": [["Rb", "4i", 0, 0, 0.248], ["Fe", "2b", 0, 0.5, 0.5], ["Ge", "2d", 0.5, 0, 0.5], ["F", "4j", 0.5, 0, 0.2445], ["F", "8n", 0.2624, 0.2426, 0]], "relaxed_in": "r²SCAN+U (U = 2.5 eV on Fe)", "starting_structure": "a calculated one from the Alexandria database"}, "ground_state": {"method": "r²SCAN+U", "program": "dft", "energy_above_hull_meV_per_atom": 146, "magnetic_order": "antiferromagnetic"}, "notes_on_the_results": {"notes": ["Holes: 110 mₑ along c, 150 along b and 220 along a, with a harmonic mean of 150. Their density-of-states mass, with all bands and valleys, is 28.1 mₑ. At the edge's own wavevector, the next band of its spin lies 0.71 eV lower. Among the states within 0.1 eV of the edge, that vertical distance is no smaller.", "The magnetic cell is twice as large as the crystal's primitive cell. That folds the bands, so the next band can be the same one, brought from another wavevector.", "The remaining notes are on the crystal's structure and ground state.", "The crystal's relaxation began in space group Fm-3m with 10 atoms in the primitive cell, and didn't keep that symmetry."], "on_the_method": {"known_error": "We have no test on magnets or on bands as narrow as its electrons' and holes', whose masses depend strongly on the functional and the U, and whose real carriers often hop as small polarons."}}, "run_times": {"this_property": ["r²SCAN+U single point with band energies, 5 runs (20 atoms, 108 k-points, spin-polarised): from 13 s (bands at 2 k-points) to 68 s (bands at 320 k-points) on 16 vCPUs (Intel Xeon), summing to 3.0 min.", "BoltzTraP2, band interpolation and Boltzmann transport (20 atoms, 8 bands, 250 irreducible k-points): 3 s on 4 vCPUs (AMD EPYC).", "Together these used 47 vCPU-minutes."]}}